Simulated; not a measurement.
{"material": "amorphous Hf₀.₈Al₀.₂O₁.₉ on GaSb", "family": "amorphous insulators on silicon, germanium and other cubic channels", "design": {"channel": "GaSb", "host": "Hf", "guest": "Al", "share": 0.2, "nitrogen": 0}, "what": "one cell of amorphous Hf₀.₈Al₀.₂O₁.₉", "formula": "Al8Hf32O76", "method": "Quenched from the melt with the learned potential PET-MAD, which also gave the vibrations, and relaxed with its cell in r²SCAN (our DFT code). The gap with vibrations is from one snapshot, so its difference from the gap at rest is noisy. A gap is at Γ. It passes over one filled level for every 20 anions, and up to as many empty ones that are spread over fewer than ten atoms. The optical permittivity is from r²SCAN in VASP.", "check_against_measurements": {"summary": "This method failed its check, against internal photoemission from one group on 12 channels and photoemission from seven groups on silicon. Between channels, a change in the insulator's conduction edge over the channel's valence edge was 0.68 eV off (root mean square), where 0.5 was allowed and predicting no change gives 0.70. A change of insulator was 0.69 eV off for electrons, against 0.64, and 0.87 for holes, against 0.92. Without silica, both were about twice as far off as predicting no change. Against internal photoemission, the conduction edges of insulators other than silica lay 0.5 eV too low on silicon, on average, and 0.5 eV too high on germanium. Barriers for holes were 0.7 eV too high on average, and Al₂O₃'s and HfO₂'s on silicon 0.9 to 2.3 eV too high. Nine of the alloy channels weren't compared, SiGe among them. The channel's gap, which the barrier for electrons subtracts, is unchecked, as are the density, the permittivity and the bonds.", "properties": {}}, "caveats": ["By our own rule, a cell is partly crystallised if its cations' strongest Bragg peak is over half a perfect crystal's. Glassy ones have 0.15 to 0.4 of it, and some lie between.", "The hybrid's gaps of these glasses can miss those of real films by about 2 eV either way. Silica's is 9.9 eV against a measured 8.9 (Afanas'ev and Stesmans, 2000)."], "quench_ps": 13.8, "partly_crystallised": false, "density_g_cm3": 7.94, "optical_permittivity_zz": 3.74, "gap_ev": {"r2scan": 4.674, "hse06": 5.77, "dielectric_dependent_pbe0": 6.694, "dielectric_dependent_pbe0_with_vibrations": 6.729}, "cations": {"Al": {"anions_around": 4.5, "median_bond_angstrom": 1.79}, "Hf": {"anions_around": 6.344, "median_bond_angstrom": 2.113}}, "largest_force_left_ev_angstrom": 0.043, "structure_from_learned_potential": {"lattice_angstrom": [[11.472, 0.0, 0.0], [0.0, 11.472, 0.0], [0.0, 0.0, 11.472]], "sites_fractional": [["O", 0.1524, 0.9113, 0.6836], ["Hf", 0.1112, 0.095, 0.6724], ["O", 0.2647, 0.0584, 0.57], ["Hf", 0.9677, 0.1857, 0.0959], ["Hf", 0.9309, 0.8458, 0.0821], ["O", 0.7151, 0.4523, 0.353], ["O", 0.8218, 0.673, 0.4331], ["Hf", 0.8098, 0.3917, 0.9242], ["Al", 0.4338, 0.386, 0.552], ["O", 0.7011, 0.074, 0.8664], ["O", 0.3121, 0.2937, 0.9945], ["O", 0.2803, 0.4137, 0.7979], ["O", 0.4842, 0.4466, 0.9424], ["O", 0.3033, 0.6379, 0.8934], ["Hf", 0.3499, 0.2351, 0.8132], ["O", 0.507, 0.8916, 0.0012], ["O", 0.9656, 0.693, 0.0056], ["Hf", 0.6789, 0.0753, 0.2516], ["O", 0.1386, 0.5411, 0.0162], ["O", 0.0862, 0.6981, 0.7918], ["O", 0.0635, 0.6642, 0.4664], ["Hf", 0.7107, 0.4474, 0.6379], ["O", 0.9464, 0.2235, 0.2617], ["Hf", 0.2509, 0.5331, 0.6683], ["O", 0.3454, 0.0602, 0.0923], ["O", 0.7999, 0.3227, 0.7361], ["Hf", 0.9885, 0.3399, 0.6089], ["Al", 0.713, 0.149, 0.0039], ["O", 0.8578, 0.4561, 0.5406], ["Hf", 0.5616, 0.3691, 0.3322], ["O", 0.8062, 0.1031, 0.1242], ["Al", 0.5441, 0.3761, 0.0689], ["Hf", 0.4162, 0.1219, 0.4896], ["O", 0.013, 0.991, 0.0293], ["O", 0.4706, 0.2932, 0.1811], ["Hf", 0.9731, 0.5276, 0.093], ["O", 0.8758, 0.2245, 0.5146], ["O", 0.5942, 0.3716, 0.5437], ["O", 0.0724, 0.4913, 0.6704], ["O", 0.456, 0.7665, 0.5349], ["Hf", 0.9479, 0.559, 0.3997], ["O", 0.5057, 0.6674, 0.7811], ["Hf", 0.4184, 0.7793, 0.8941], ["O", 0.0279, 0.6189, 0.2451], ["Hf", 0.8653, 0.0379, 0.5248], ["O", 0.4641, 0.5039, 0.3884], ["Hf", 0.7898, 0.8157, 0.3382], ["Hf", 0.2986, 0.4718, 0.9722], ["O", 0.8878, 0.4652, 0.2493], ["O", 0.2215, 0.3623, 0.2432], ["O", 0.1752, 0.9395, 0.253], ["O", 0.1415, 0.1493, 0.1154], ["Hf", 0.7644, 0.7561, 0.6036], ["Hf", 0.196, 0.3283, 0.4102], ["O", 0.5342, 0.0545, 0.364], ["O", 0.6855, 0.492, 0.8182], ["O", 0.7653, 0.852, 0.0407], ["O", 0.9654, 0.3557, 0.0513], ["O", 0.1313, 0.2465, 0.5614], ["Hf", 0.0635, 0.7777, 0.6101], ["O", 0.1538, 0.8508, 0.4657], ["O", 0.6687, 0.838, 0.4709], ["O", 0.0036, 0.2291, 0.7417], ["O", 0.426, 0.2876, 0.4258], ["O", 0.9426, 0.8411, 0.2563], ["O", 0.3609, 0.5333, 0.1183], ["O", 0.2626, 0.1631, 0.3496], ["O", 0.1219, 0.7986, 0.1113], ["O", 0.0311, 0.3951, 0.4256], ["Hf", 0.5156, 0.8711, 0.3895], ["Hf", 0.1206, 0.7613, 0.3042], ["Hf", 0.4055, 0.604, 0.2631], ["O", 0.5901, 0.4771, 0.1781], ["O", 0.468, 0.1093, 0.8686], ["O", 0.4923, 0.7553, 0.252], ["O", 0.2653, 0.6789, 0.3128], ["O", 0.7318, 0.6846, 0.2168], ["O", 0.6547, 0.6151, 0.6051], ["Al", 0.5659, 0.564, 0.8808], ["Hf", 0.3223, 0.8767, 0.607], ["Hf", 0.1475, 0.7096, 0.9557], ["Hf", 0.1802, 0.0159, 0.4075], ["O", 0.649, 0.8966, 0.2492], ["O", 0.906, 0.6762, 0.672], ["O", 0.6932, 0.236, 0.3209], ["O", 0.6651, 0.3015, 0.0072], ["O", 0.9334, 0.4972, 0.8708], ["O", 0.6785, 0.8491, 0.7205], ["O", 0.4205, 0.8843, 0.7567], ["O", 0.2718, 0.4356, 0.5231], ["O", 0.4972, 0.0174, 0.5981], ["O", 0.8557, 0.2089, 0.9382], ["O", 0.801, 0.0068, 0.3657], ["Hf", 0.2982, 0.2312, 0.1615], ["Al", 0.5059, 0.6524, 0.6273], ["Al", 0.7373, 0.5253, 0.2096], ["Hf", 0.8474, 0.316, 0.3628], ["O", 0.9017, 0.8601, 0.5368], ["O", 0.5926, 0.0921, 0.0912], ["O", 0.7272, 0.0778, 0.6419], ["O", 0.4299, 0.5196, 0.6351], ["O", 0.9427, 0.0274, 0.6986], ["O", 0.2196, 0.1348, 0.8018], ["O", 0.7922, 0.5126, 0.0582], ["Hf", 0.5944, 0.9964, 0.7405], ["Al", 0.4735, 0.0428, 0.0101], ["O", 0.3574, 0.9416, 0.4291], ["O", 0.2614, 0.856, 0.9544], ["Al", 0.9865, 0.5845, 0.7641], ["Hf", 0.1868, 0.9712, 0.0807], ["Hf", 0.6236, 0.7842, 0.1055], ["Hf", 0.8379, 0.1495, 0.769], ["O", 0.5524, 0.6723, 0.9917], ["O", 0.0367, 0.0557, 0.4903], ["O", 0.2468, 0.7071, 0.6311], ["O", 0.4057, 0.2544, 0.6455]]}, "structure_after_r2scan": {"lattice_angstrom": [[11.641, 0.267, 0.016], [0.267, 11.565, 0.084], [0.016, 0.084, 11.104]], "sites_fractional": [["O", 0.1453, 0.9046, 0.6894], ["Hf", 0.1128, 0.0877, 0.6792], ["O", 0.2642, 0.0497, 0.5754], ["Hf", 0.9684, 0.1855, 0.0981], ["Hf", 0.933, 0.8539, 0.0725], ["O", 0.7067, 0.4513, 0.3588], ["O", 0.8285, 0.6738, 0.4353], ["Hf", 0.8101, 0.3929, 0.9266], ["Al", 0.428, 0.387, 0.5563], ["O", 0.7061, 0.0846, 0.865], ["O", 0.3205, 0.2912, 0.9954], ["O", 0.2773, 0.4083, 0.8], ["O", 0.4842, 0.4488, 0.9415], ["O", 0.3065, 0.6333, 0.8896], ["Hf", 0.3415, 0.2287, 0.8159], ["O", 0.5108, 0.8929, 0.9907], ["O", 0.9693, 0.6997, 0.996], ["Hf", 0.6759, 0.0787, 0.2551], ["O", 0.139, 0.54, 0.0151], ["O", 0.0957, 0.6802, 0.7831], ["O", 0.0653, 0.6685, 0.4646], ["Hf", 0.7089, 0.4478, 0.6313], ["O", 0.9428, 0.2239, 0.2669], ["Hf", 0.2447, 0.5366, 0.6749], ["O", 0.3474, 0.0551, 0.0897], ["O", 0.8094, 0.3313, 0.7359], ["Hf", 0.9932, 0.3372, 0.6119], ["Al", 0.7158, 0.1536, 0.0063], ["O", 0.8578, 0.451, 0.5329], ["Hf", 0.5584, 0.3673, 0.3369], ["O", 0.8068, 0.1035, 0.1288], ["Al", 0.5445, 0.3782, 0.0715], ["Hf", 0.4111, 0.1219, 0.4931], ["O", 0.0143, 0.9998, 0.0248], ["O", 0.4724, 0.2944, 0.1835], ["Hf", 0.9692, 0.5292, 0.0865], ["O", 0.879, 0.2238, 0.5225], ["O", 0.5881, 0.3684, 0.5509], ["O", 0.0689, 0.4848, 0.6716], ["O", 0.4556, 0.7621, 0.5258], ["Hf", 0.9567, 0.5589, 0.3994], ["O", 0.5071, 0.6687, 0.7772], ["Hf", 0.4171, 0.7799, 0.891], ["O", 0.0309, 0.6172, 0.2402], ["Hf", 0.8709, 0.0372, 0.5232], ["O", 0.4602, 0.505, 0.3957], ["Hf", 0.7885, 0.8145, 0.3346], ["Hf", 0.3011, 0.4703, 0.976], ["O", 0.8834, 0.4714, 0.2552], ["O", 0.2202, 0.3577, 0.2388], ["O", 0.1721, 0.9405, 0.2479], ["O", 0.1444, 0.1516, 0.1136], ["Hf", 0.7614, 0.7536, 0.6076], ["Hf", 0.2022, 0.3283, 0.4137], ["O", 0.5272, 0.06, 0.3582], ["O", 0.6844, 0.4921, 0.8167], ["O", 0.7681, 0.8512, 0.0403], ["O", 0.9622, 0.3557, 0.055], ["O", 0.1364, 0.2409, 0.5639], ["Hf", 0.0588, 0.779, 0.6102], ["O", 0.1538, 0.8525, 0.4643], ["O", 0.6682, 0.8361, 0.4708], ["O", 0.0068, 0.2239, 0.7482], ["O", 0.4193, 0.29, 0.4259], ["O", 0.9396, 0.8397, 0.2513], ["O", 0.3602, 0.5337, 0.1244], ["O", 0.2672, 0.1608, 0.3516], ["O", 0.1174, 0.8028, 0.1058], ["O", 0.0387, 0.3957, 0.4272], ["Hf", 0.5166, 0.8765, 0.3866], ["Hf", 0.1189, 0.7617, 0.3004], ["Hf", 0.4134, 0.6111, 0.2633], ["O", 0.5863, 0.4798, 0.1812], ["O", 0.4712, 0.1064, 0.8609], ["O", 0.4935, 0.762, 0.2471], ["O", 0.2678, 0.6856, 0.3037], ["O", 0.7265, 0.6843, 0.2205], ["O", 0.6535, 0.6152, 0.5999], ["Al", 0.5641, 0.5641, 0.8818], ["Hf", 0.3136, 0.8642, 0.599], ["Hf", 0.1505, 0.7063, 0.954], ["Hf", 0.1822, 0.0165, 0.4041], ["O", 0.6466, 0.9012, 0.2452], ["O", 0.9047, 0.676, 0.6781], ["O", 0.6941, 0.2362, 0.3294], ["O", 0.67, 0.3065, 0.0132], ["O", 0.9334, 0.5008, 0.8823], ["O", 0.6811, 0.8528, 0.7276], ["O", 0.4057, 0.8793, 0.7486], ["O", 0.2685, 0.4377, 0.528], ["O", 0.5096, 0.0189, 0.5918], ["O", 0.8567, 0.211, 0.9401], ["O", 0.7976, 0.0018, 0.3665], ["Hf", 0.3017, 0.2243, 0.1645], ["Al", 0.5021, 0.6456, 0.6207], ["Al", 0.7319, 0.5276, 0.2142], ["Hf", 0.8423, 0.3204, 0.3692], ["O", 0.8991, 0.8595, 0.5422], ["O", 0.5933, 0.0954, 0.087], ["O", 0.7315, 0.0826, 0.638], ["O", 0.4244, 0.5191, 0.6419], ["O", 0.9441, 0.0279, 0.7028], ["O", 0.2187, 0.1257, 0.8141], ["O", 0.7876, 0.5167, 0.0593], ["Hf", 0.6048, 0.0061, 0.7379], ["Al", 0.4774, 0.0422, 0.008], ["O", 0.3562, 0.942, 0.4236], ["O", 0.2615, 0.85, 0.9538], ["Al", 0.9866, 0.5803, 0.7678], ["Hf", 0.1871, 0.9744, 0.0724], ["Hf", 0.6253, 0.787, 0.1007], ["Hf", 0.8402, 0.1553, 0.7657], ["O", 0.5521, 0.671, 0.9958], ["O", 0.0389, 0.055, 0.4899], ["O", 0.2476, 0.7044, 0.6229], ["O", 0.3999, 0.2504, 0.6453]]}, "run_times": ["r²SCAN and HSE06 on the channel's crystal in our DFT code (8 atoms): 64 s on 16 vCPUs (AMD EPYC).", "melt, quench and vibrations of the glass with PET-MAD, 6 runs (116 atoms): 1,861 to 2,797 s each on 4 vCPUs (AMD EPYC).", "r²SCAN relaxation of the glass in our DFT code, 6 runs (116 atoms): 190 to 754 s each on 16 vCPUs (AMD EPYC, Intel Xeon).", "levels of the glass in our DFT code, once with HSE06 and twice with dielectric-dependent PBE0, 6 runs (116 atoms): 586 to 992 s each on 16 vCPUs (AMD EPYC, Intel Xeon).", "melt and quench of the insulator on the channel with PET-MAD, 10 runs (245 atoms): 1,078 to 1,524 s each on 16 vCPUs (AMD EPYC).", "r²SCAN relaxation of the stack in our DFT code, 10 runs (245 atoms): 314 to 802 s each on 16 vCPUs (AMD EPYC, Intel Xeon)."]}